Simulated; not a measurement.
{"formula": "CaGdON", "space_group": "P4/mmm", "property": "effective masses", "method": {"name": "r²SCAN without spin–orbit coupling or phonons, as the bare bands' conductivity masses, averaged over each edge's carriers at 300 K", "program": "The DFT code and BoltzTraP2 26.3.1", "known_error": "We have no test on magnets, whose masses depend strongly on the functional."}, "notes": ["A carrier's mass is the harmonic mean over directions.", "The distance to the next band is the least at one k-point, among the states within 0.1 eV of the edge.", "A density-of-states mass is that of one band with both spins which would hold as many carriers.", "Spin–orbit coupling on its heavy atoms can change the masses markedly.", "The moments are held in their order, which a real crystal may have lost at 300 K. Another order, even of nearly the same energy, can halve or double a heavy mass.", "The remaining notes are on the crystal's structure and ground state.", "r²SCAN can choose the wrong magnetic order, or give one to a crystal that really has none."], "caution": "Some of these results are doubtful; see the notes after them.", "values": {"electron_mass_mₑ": 0.1, "electron_masses_by_direction_mₑ": {"in the ab plane": 0.07, "along c": 2.1}, "electron_density_of_states_mass_mₑ": 0.12, "effective_density_of_conduction_states_at_300_K_per_cm3": 1e+18, "conduction_bottom_at": "Γ", "distance_to_the_next_conduction_band_of_its_spin_eV": 2.73, "distance_to_the_conduction_bottom_of_the_other_spin_eV": 0.66, "hole_mass_mₑ": 0.21, "hole_masses_by_direction_mₑ": {"in the ab plane": 0.15, "along c": 3.2}, "hole_density_of_states_mass_mₑ": 0.4, "effective_density_of_valence_states_at_300_K_per_cm3": 6.3e+18, "valence_top_at": "Γ", "distance_to_the_next_valence_band_of_its_spin_eV": 0.0, "distance_to_the_valence_top_of_the_other_spin_eV": 0.8}, "structure": {"cell": {"a": 3.464, "c": 4.906}, "sites": [["Ca", "1a", 0, 0, 0], ["Gd", "1d", 0.5, 0.5, 0.5], ["O", "1c", 0.5, 0.5, 0], ["N", "1b", 0, 0, 0.5]], "relaxed_in": "r²SCAN", "starting_structure": "a calculated one from the Open Quantum Materials Database"}, "ground_state": {"method": "r²SCAN", "program": "dft", "energy_above_hull_meV_per_atom": 50, "magnetic_order": "ferromagnetic", "kind_of_order_is_decided_in_this_method": false}, "notes_on_the_results": {"notes": ["Two bands of one spin meet at the valence top, to within 5 meV.", "The gap of these bands, 0.20 eV, is well under HSE06's, 0.81, so a light band's mass is probably too light.", "The remaining notes are on the crystal's structure and ground state.", "The magnetic order is undecided, since the lowest states are too close to rank with confidence.", "The gap depends on the order: in r²SCAN and on the same k-points, another state, with opposed spins and no net moment, has a gap that is 0.24 eV wider.", "In r²SCAN, a gap as narrow as this crystal's is often half the real one, or less."]}, "run_times": {"this_property": ["r²SCAN single point with band energies, 7 runs (4 atoms, 768 k-points, spin-polarised): from 11 s (bands at 1 k-point) to 23 s (bands at 320 k-points) on 4 vCPUs (Intel Xeon), summing to 2.0 min.", "BoltzTraP2, band interpolation and Boltzmann transport (4 atoms, 4 bands, 565 irreducible k-points): 42 s on 4 vCPUs (Intel Xeon).", "Together these used 11 vCPU-minutes."]}}